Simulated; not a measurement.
{"formula": "Sc4IrAu3", "space_group": "P4/mmm", "property": "Mössbauer parameters", "of": {"nucleus": "193Ir"}, "method": {"name": "r²SCAN", "program": "dft", "known_error": "These runs use's own PAW data, which differ from the ground state's."}, "notes": ["Spin–orbit coupling is left out, which can move the gradients at and beside Ir and Au. In our tests it moved some heavy elements' by next to nothing, and Bi's in Bi₂Se₃ by over half."], "values": {"sites": {"Ir": {"isomer_shift_mm_per_s": 1.39, "quadrupole_splitting_mm_per_s": -0.09, "Vzz_1e21_V_per_m2": -0.56, "asymmetry": 0, "Vzz_axis": "along c"}}}, "structure": {"cell": {"a": 3.302, "c": 13.684}, "sites": [["Sc", "2g", 0, 0, 0.1151], ["Sc", "2g", 0, 0, 0.3717], ["Ir", "1c", 0.5, 0.5, 0], ["Au", "1d", 0.5, 0.5, 0.5], ["Au", "2h", 0.5, 0.5, 0.2453]], "relaxed_in": "r²SCAN", "starting_structure": "a calculated one from the Alexandria database"}, "ground_state": {"method": "r²SCAN", "program": "dft", "energy_above_hull_meV_per_atom": 17, "magnetic_order": "none"}, "notes_on_the_results": {"notes": ["The parameters are for atoms at rest. Velocities are for the γ ray of 73 keV. The splitting has the sign of eQVzz, for the ground level's tabulated quadrupole moment Q of +751 mb (Stone, IAEA, INDC(NDS)-0833, 2021).", "By Löwdin's projections in the DFT code, Ir's d orbitals hold 8.15 electrons, and dxy + dx²−y² − (dxz + dyz)/2 − dz² is −0.06, with z along the axis of Vzz. These counts move charge from anions to cations, so they compare only between sites with like neighbours, and to about 0.03 electron. A positive imbalance makes Vzz more positive, but uneven p orbitals, which aren't counted, often outweigh it.", "The isomer shift is against Ir metal, from the density at the nucleus by a straight line that is fitted to the measured shifts of 7 sites. So few sites make the known error itself unsure, and five of them are complex ions, which we calculated in salts of our own choice."]}, "run_times": {"this_property": ["r²SCAN single point with electric field gradients (8 atoms, 2,592 k-points): 66 s on 4 vCPUs (Intel Xeon).", "r²SCAN single point with electric field gradients on a coarser k-mesh as a check (8 atoms, 1,200 k-points): 60 s on 4 vCPUs (Intel Xeon).", "r²SCAN single point (8 atoms, 576 k-points): 18 s on 4 vCPUs (AMD EPYC).", "Together these used 9.6 vCPU-minutes."]}}